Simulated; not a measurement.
{"formula": "Ti5C4N", "space_group": "Immm", "property": "surface energy and work function", "of": {"face": "(0 1 1)", "termination": "half a plane of N, with Ti at 0.42 Å beneath it as cut"}, "method": {"name": "r²SCAN on a slab", "program": "dft", "known_error": "In our r²SCAN tests, work functions were 0.2 eV too low on average and up to 0.7 (37 faces of 16 crystals), and five elements' mean surface energies within 21% of measurement; compounds' are untested."}, "notes": ["The surface stress is rough: in our test on one face of a metal, it went from 0.8 to 1.9 N/m with the mesh and the thickness.", "The cut leaves half of one plane on each side, and a face that ends in a whole plane can have very different values.", "The cut breaks 45.6 Ti–Ti (3.04 to 3.08 Å), 16.6 Ti–C (2.15 Å) and 12.4 Ti–N (2.15 to 2.16 Å) bonds per nm², for the two new faces together.", "The slab is bare and stoichiometric. A learned potential (PET-OMat) chose its cut and starting positions, from which r²SCAN relaxed it. A reconstruction may have been missed, and no other thickness was tried."], "structure": {"cell": {"a": 3.045, "b": 4.307, "c": 15.236}, "sites": [["Ti", "2a", 0, 0, 0], ["Ti", "4i", 0, 0, 0.1999], ["Ti", "4i", 0, 0, 0.3991], ["C", "4j", 0.5, 0, 0.0992], ["C", "4j", 0.5, 0, 0.3014], ["N", "2d", 0.5, 0, 0.5]], "relaxed_in": "r²SCAN", "starting_structure": "a calculated one from the Alexandria database", "slab": {"atoms": 60, "thickness_A": 12.4, "surface_cell": {"a": 6.09, "b": 8.06, "gamma": 79.1}}}, "values": {"surface_energy_J_per_m2": 2.41, "work_function_eV": 4.09, "tensile_surface_stress_averaged_over_directions_N_per_m": 0.8, "outer_atoms_move_out_from_slab_middle_A": {"N": -0.09}}, "ground_state": {"method": "r²SCAN", "program": "dft", "energy_above_hull_meV_per_atom": 0, "magnetic_order": "none"}, "notes_on_the_results": {"notes": ["Another cut of this face gives 2.8 J/m², as the mean of its two sides."]}, "run_times": {"this_property": ["The learned potential PET-OMat, first guess at the structure, which DFT may not use (10 atoms): 9 s on 4 vCPUs (AMD EPYC).", "The learned potential PET-OMat, screening and relaxations of candidate slabs, 3 runs (at most 112 atoms): from 57 s (1 face) to 3.8 min (14 faces) on 16 vCPUs (AMD EPYC), summing to 5.8 min.", "r²SCAN relaxation in a fixed cell, 4 runs (cell with vacuum): from 27 s (40 atoms, 54 k-points, 5 steps) to 66 s (60 atoms, 30 k-points, 5 steps) on 16 vCPUs (AMD EPYC), summing to 3.0 min.", "r²SCAN single point, 8 runs: from 23 s (40 atoms, 117 k-points, cell with vacuum) to 81 s (60 atoms, 63 k-points, cell with vacuum) on 16 vCPUs (AMD EPYC), summing to 5.7 min.", "Together these used 3.9 vCPU-hours.", "These runs were for 4 cuts of its faces together."]}}